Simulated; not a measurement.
{"formula": "WAl4", "space_group": "Cm", "property": "relaxed structure and ground state", "method": {"name": "optB88-vdW", "program": "VASP 6.6.1", "in_general": "The crystal is relaxed with density functional theory in VASP, a plane-wave PAW code, using optB88-vdW, a nonlocal van der Waals functional, with spin. DFT starts from a learned potential's guess (PET-MAD or PET-OMat) where that lies near the starting structure, and from the starting structure too where the guess goes far. A few collinear magnetic orders are tried wherever a moment survives, and the relaxation keeps the starting symmetry unless such an order lowers it. All this is at 0 K, for perfectly ordered crystals, without zero-point energy, spin–orbit coupling or a Hubbard U. VASP gives the energies, forces and stresses, and our own optimiser moves the atoms and the cell, with the stress corrected for the finite cutoff."}, "structure": {"cell": {"a": 5.282, "b": 17.855, "c": 5.251, "beta": 100.15}, "sites": [["W", "2a", 0, 0, 0], ["W", "4b", 0.1579, 0.363, 0.6582], ["Al", "2a", 0.4861, 0, 0.8397], ["Al", "2a", 0.8423, 0, 0.4815], ["Al", "4b", 0.1749, 0.118, 0.7775], ["Al", "4b", 0.3111, 0.237, 0.4045], ["Al", "4b", 0.3017, 0.3782, 0.1813], ["Al", "4b", 0.3261, 0.0772, 0.3067], ["Al", "4b", 0.464, 0.2505, 0.9157]], "relaxed_in": "optB88-vdW", "starting_structure": "a calculated one from the Materials Project", "before_relaxation": {"space_group": "Cm", "cell": {"a": 5.238, "b": 17.684, "c": 5.199, "beta": 99.7}, "sites": [["W", "2a", 0, 0, 0], ["W", "4b", 0.1607, 0.3634, 0.6632], ["Al", "2a", 0.486, 0, 0.8409], ["Al", "2a", 0.8436, 0, 0.4792], ["Al", "4b", 0.1753, 0.1183, 0.7773], ["Al", "4b", 0.2987, 0.2342, 0.4128], ["Al", "4b", 0.3148, 0.3754, 0.1868], ["Al", "4b", 0.3345, 0.077, 0.3039], ["Al", "4b", 0.4672, 0.2497, 0.9216]]}}, "values": {"volume_Å3_per_atom": 16.25, "density_g_per_cm3": 5.96, "formation_energy_eV_per_atom": -0.172, "band_gap_eV": 0.0, "magnetic_order": "none"}, "notes_on_the_results": {"notes": ["Relaxed WAl₄: space group Cm, 15 atoms in the primitive cell, 16.25 Å³ per atom, 5.96 g/cm³", "Neighbours: W1 has 10 Al at 2.55 to 2.84 Å and 2 W at 3.37 Å. W2 has 11 Al at 2.55 to 2.85 Å and 1 W at 3.37 Å. Al1 and Al2 have 9 Al at 2.66 to 3.18 Å and 4 W at 2.70 to 2.85 Å. Al3 and Al5 have 3 W at 2.65 to 2.76 Å and 8 Al at 2.66 to 3.14 Å. Al4 has 8 Al at 2.67 to 3.06 Å and 2 W at 2.73 and 2.81 Å. Al6 has 2 W at 2.55 Å and 10 Al at 2.76 to 3.18 Å [distorted icosahedron]. Al7 has 9 Al at 2.64 to 3.09 Å and 2 W at 2.73 and 2.78 Å.", "Formation energy: −0.172 eV per atom, from bcc W (space group Im-3m) and fcc Al (space group Fm-3m).", "Magnetism: no moments survive from a start with parallel spins.", "Band gap (optB88-vdW): none, so it is a metal. The density of states at the Fermi level, averaged over about 0.1 eV, is 0.38 per eV per atom."]}, "run_times": {"this_calculation": ["VASP, optB88-vdW single point, 2 runs (15 atoms): 35 s (20 k-points, spin-polarised, light settings) and 85 s (224 k-points) on 32 vCPUs.", "The learned potential PET-OMat, finite-difference Hessian to precondition DFT's relaxation (15 atoms): 13 s on 4 vCPUs (AMD EPYC).", "VASP, optB88-vdW relaxation (15 atoms, 108 k-points, 5 steps): 3.5 min on 32 vCPUs (AMD EPYC).", "VASP, optB88-vdW single point with band energies (15 atoms, 224 k-points, bands at 172 k-points): 2.3 min on 32 vCPUs (AMD EPYC).", "Together these used 4.2 vCPU-hours."]}}